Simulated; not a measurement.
{"formula": "BaGd2O4", "space_group": "Fd-3m", "property": "infrared spectrum", "method": {"name": "r²SCAN, from the harmonic vibrations at Γ and the Born charges, with those charges from Berry phases, and with the electronic permittivity in HSE06", "program": "dft", "known_error": "In our tests of r²SCAN on 200 measured infrared and Raman lines of 41 crystals, half of the frequencies were within 1.6% and nine in ten within 7%, soft ones worst, but no intensity was compared with a measurement; none of those tests was on a magnet."}, "notes": ["By symmetry, the optical modes are A1g + Eg + 3T2g, seen in Raman spectra alone; 4T1u, seen in infrared spectra alone; and 2A2u + 2Eu + T1g + 2T2u, seen in neither.", "Only a few kinds of bond are examined in naming a mode's motion, so it may also stretch others.", "The magnetic order has less symmetry than the atoms, and the modes are averaged over its domains, so any splitting that it causes is left out.", "The lines are at their harmonic, transverse frequencies. Stability away from Γ wasn't calculated. Intensities are areas, averaged over directions and for a mole of the formula as it's written. A relative one has the largest as 100, and is null where symmetry forbids the line. Only the main shares of the kinetic energy are given.", "The remaining notes are on the crystal's structure and ground state.", "The gap in r²SCAN is typically 20 to 30% too narrow, by our tests.", "r²SCAN can choose the wrong magnetic order, or give one to a crystal that really has none."], "caution": "Some of these results are doubtful; see the notes after them.", "values": {"infrared_active_lines": 4, "strongest_line_cm-1": 238, "its_intensity_km_per_mol": 2892, "total_intensity_km_per_mol": 5529, "highest_polar_longitudinal_frequency_cm-1": 531, "lines": [{"frequency_cm-1": 79, "symmetry": "T2u", "relative_intensity": null, "raman_active": false, "kinetic_energy": "Gd 95%"}, {"frequency_cm-1": 99, "symmetry": "T1u", "relative_intensity": 0, "raman_active": false, "kinetic_energy": "Ba 55%, Gd 41%"}, {"frequency_cm-1": 109, "symmetry": "T2g", "relative_intensity": null, "raman_active": true, "kinetic_energy": "Ba 97%"}, {"frequency_cm-1": 132, "symmetry": "Eu", "relative_intensity": null, "raman_active": false, "kinetic_energy": "Gd 100%"}, {"frequency_cm-1": 178, "symmetry": "T1u", "relative_intensity": 44, "raman_active": false, "kinetic_energy": "Gd 68%, O 17%"}, {"frequency_cm-1": 237, "symmetry": "T2u", "relative_intensity": null, "raman_active": false, "kinetic_energy": "O 95%", "motion": "stretches Gd–O"}, {"frequency_cm-1": 238, "symmetry": "A2u", "relative_intensity": null, "raman_active": false, "kinetic_energy": "Gd 100%"}, {"frequency_cm-1": 238, "symmetry": "T1u", "relative_intensity": 100, "raman_active": false, "kinetic_energy": "O 71%, Gd 26%", "motion": "stretches Gd–O"}, {"frequency_cm-1": 298, "symmetry": "T1g", "relative_intensity": null, "raman_active": false, "kinetic_energy": "O 100%", "motion": "stretches Gd–O"}, {"frequency_cm-1": 329, "symmetry": "Eg", "relative_intensity": null, "raman_active": true, "kinetic_energy": "O 100%", "motion": "stretches Gd–O"}, {"frequency_cm-1": 346, "symmetry": "Eu", "relative_intensity": null, "raman_active": false, "kinetic_energy": "O 100%", "motion": "stretches Gd–O"}, {"frequency_cm-1": 366, "symmetry": "T1u", "relative_intensity": 47, "raman_active": false, "kinetic_energy": "O 95%"}, {"frequency_cm-1": 368, "symmetry": "T2g", "relative_intensity": null, "raman_active": true, "kinetic_energy": "O 97%"}, {"frequency_cm-1": 482, "symmetry": "A2u", "relative_intensity": null, "raman_active": false, "kinetic_energy": "O 100%"}, {"frequency_cm-1": 486, "symmetry": "T2g", "relative_intensity": null, "raman_active": true, "kinetic_energy": "O 100%", "motion": "stretches Gd–O"}, {"frequency_cm-1": 545, "symmetry": "A1g", "relative_intensity": null, "raman_active": true, "kinetic_energy": "O 100%"}]}, "structure": {"origin_choice": 2, "cell": {"a": 10.088}, "sites": [["Ba", "8a", 0.125, 0.125, 0.125], ["Gd", "16d", 0.5, 0.5, 0.5], ["O", "32e", 0.2698, 0.2698, 0.2698]], "relaxed_in": "r²SCAN", "starting_structure": "a calculated one from the Open Quantum Materials Database"}, "ground_state": {"method": "r²SCAN", "program": "dft", "energy_above_hull_meV_per_atom": 28, "magnetic_order": "antiferromagnetic"}, "notes_on_the_results": {"notes": ["The field's k-mesh was a little too coarse. So HSE06's response is corrected by half of the change that PBEsol shows from that mesh to a converged one, since HSE06's electronic permittivity changed by about that share in our tests. Uncorrected, the mean electronic permittivity is 3.50. In our tests HSE06's electronic permittivity was 5% below the measured one in MnO, and 7 to 25% below PBEsol+U's in four oxides.", "The Born charges, as means over directions and each element's atoms, are 2.74 for Ba, 3.76 for Gd and −2.56 for O. A line's dipole needn't follow from the mean Born charges, since their principal values run from 3.07 to 5.14 for Gd. A flat surface's strongest phonon polariton, at which the permittivity is −1, lies at 490 cm⁻¹.", "The remaining notes are on the crystal's structure and ground state.", "The crystal lies 28 meV per atom above another structure of this formula, one from the Materials Project in space group Pnma."]}, "run_times": {"this_property": ["r²SCAN finite-difference Γ-point phonons with their ground state (14 atoms, 4×4×4 k-mesh, spin-polarised): 7.1 min on 16 vCPUs (AMD EPYC).", "r²SCAN single point with Berry-phase polarisation, 5 runs (14 atoms, 4×4×4 k-mesh, spin-polarised): 83 s to 2.2 min each on 4 vCPUs (AMD EPYC), summing to 9.7 min.", "r²SCAN single point with Berry-phase polarisation, 4 runs (14 atoms, 4×4×4 k-mesh, spin-polarised): 66 to 78 s each on 16 vCPUs (AMD EPYC), summing to 4.7 min.", "HSE06 single point (14 atoms, 2×2×2 k-mesh, spin-polarised): 14 s on 16 vCPUs (AMD EPYC).", "HSE06 DFPT permittivity and Born charges with their ground state (14 atoms, 2×2×2 k-mesh, spin-polarised): 12 min on 16 vCPUs (AMD EPYC).", "PBEsol single point, 2 runs (14 atoms, spin-polarised): 15 s (4×4×4 k-mesh) and 40 s (6×6×6 k-mesh) on 4 vCPUs (AMD EPYC).", "PBEsol single point with band energies, 2 runs (14 atoms, 6×6×6 k-mesh, spin-polarised): 11 s (bands at 8 k-points) and 18 s (bands at 51 k-points) on 16 vCPUs (AMD EPYC).", "PBEsol DFPT permittivity and Born charges with their ground state (14 atoms, 2×2×2 k-mesh, spin-polarised): 1.7 min on 4 vCPUs (AMD EPYC).", "PBEsol DFPT permittivity and Born charges with their ground state (14 atoms, 4×4×4 k-mesh, 4×4×4 k-mesh for the field's response in a reduced basis, spin-polarised): 2.0 min on 16 vCPUs (AMD EPYC).", "Together these used 7.8 vCPU-hours."]}}